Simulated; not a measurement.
{"formula": "ScZn2Sn2", "space_group": "Cmcm", "property": "Mössbauer parameters", "of": {"nucleus": "119Sn"}, "method": {"name": "r²SCAN", "program": "dft", "known_error": "In our tests its isomer shifts missed 27 measured ones by 0.12 mm/s on average, and its splittings were typically a quarter off, and too large for tin(II)."}, "notes": ["The parameters are for atoms at rest. Velocities are for the γ ray of 23.87 keV. The splitting has the sign of eQVzz, for the excited level's tabulated quadrupole moment Q of −132 mb (Stone, IAEA, INDC(NDS)-0833, 2021). A site's number counts its element's sites in the structure's order.", "The isomer shift is against CaSnO₃ or SnO₂, from the density at the nucleus by a straight line that is fitted to the measured shifts of 27 sites. How well it ranks similar crystals hasn't been tested.", "Spin–orbit coupling is left out, which can move the gradients at and beside Sn. In our tests it moved some heavy elements' by next to nothing, and Bi's in Bi₂Se₃ by over half.", "The remaining notes are on the crystal's structure and ground state.", "r²SCAN puts grey tin, the reference for Sn, about 0.1 eV per atom too far below white tin, the metal (against the real difference in Mehl et al., arXiv:2010.07168). So a metal's formation energy can be about 0.1 eV too high for each Sn atom, as our fit to measured intermetallics also finds, with a wide scatter. That changes its energy above the hull only where elemental Sn is a competing phase."], "values": {"sites": {"Sn1": {"isomer_shift_mm_per_s": 2.16, "quadrupole_splitting_mm_per_s": -1.86, "Vzz_1e21_V_per_m2": 22.5, "asymmetry": 0.02, "Vzz_axis": "along b"}, "Sn2": {"isomer_shift_mm_per_s": 2.15, "quadrupole_splitting_mm_per_s": 0.74, "Vzz_1e21_V_per_m2": -8.94, "asymmetry": 0.06, "Vzz_axis": "along b"}}, "mean_isomer_shift_mm_per_s": 2.15}, "structure": {"cell": {"a": 4.212, "b": 22.106, "c": 4.224}, "sites": [["Sc", "4c", 0, 0.1426, 0.25], ["Zn", "4c", 0, 0.5383, 0.25], ["Zn", "4c", 0, 0.9656, 0.25], ["Sn", "4c", 0, 0.379, 0.25], ["Sn", "4c", 0, 0.7499, 0.25]], "relaxed_in": "r²SCAN", "starting_structure": "a calculated one from the Alexandria database"}, "ground_state": {"method": "r²SCAN", "program": "dft", "energy_above_hull_meV_per_atom": 39, "magnetic_order": "none"}, "notes_on_the_results": {"notes": ["By Löwdin's projections, Sn1's valence shell holds 1.59 s and 3.34 p electrons, of which the p orbital along the axis of Vzz holds 0.97 electrons, and the two across it 1.19 each on average; Sn2's valence shell holds 1.46 s and 2.76 p electrons, of which the p orbital along the axis of Vzz holds 1.05 electrons, and the two across it 0.86 each on average. These counts move charge from anions to cations, so they compare only between sites with like neighbours, and to about 0.03 electron. In our tests such counts followed large changes of a gradient, but not always those of about 10%. In a few test crystals an s electron was worth about +3.6 mm/s of shift, and a p electron −0.4."]}, "run_times": {"this_property": ["r²SCAN single point with electric field gradients, 2 runs (10 atoms): 14 s (900 k-points) and 25 s (2,160 k-points) on 16 vCPUs (AMD EPYC).", "r²SCAN single point (10 atoms, 480 k-points): 40 s on 4 vCPUs (AMD EPYC).", "Together these used 13 vCPU-minutes."]}}